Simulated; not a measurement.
{"formula": "Li2EuGeS4", "space_group": "I-42m", "property": "electronic permittivity and Born charges", "method": {"name": "HSE06 perturbation theory, with the ions held, on the structure from r²SCAN, in its magnetic order", "program": "dft", "known_error": "In our tests of HSE06 on 15 magnetic insulators, beside four in which it gave no value or didn't finish, the electronic permittivity was typically 6% from the measured one, and no crystal's mean error was much over 10%, except in two compounds of Eu, whose values were 20 and 51% too high."}, "notes": ["The indices and the reflectance, at normal incidence, hold well below the gap and above the vibrations, and the polarisability is by Clausius and Mossotti's relation. A single permittivity is a mean over directions, and the single index and the reflectance follow from the mean electronic permittivity. The principal indices are listed lowest first, and the birefringence is their spread.", "Tensors have x along a and y in the plane of a and b, and a Born tensor is that of the atom at its site's listed position, with a row for each direction of the field.", "The structure's stability wasn't tested in HSE06.", "The remaining notes are on the crystal's structure and ground state.", "r²SCAN can make the volume of a compound of divalent Eu 5% too small.", "r²SCAN puts europium's filled 4f states too high, so the real gap may be much wider than r²SCAN's.", "r²SCAN can choose the wrong magnetic order, or give one to a crystal that really has none."], "caution": "Some of these results are doubtful; see the notes after them.", "structure": {"cell": {"a": 6.539, "c": 7.691}, "sites": [["Li", "4d", 0, 0.5, 0.25], ["Eu", "2a", 0, 0, 0], ["Ge", "2b", 0, 0, 0.5], ["S", "8i", 0.1973, 0.1973, 0.336]], "relaxed_in": "r²SCAN", "starting_structure": "a measured one from the Crystallography Open Database"}, "values": {"electronic_permittivity": 4.82, "refractive_index": 2.19, "principal_refractive_indices": [2.191, 2.196, 2.196], "birefringence": 0.006, "reflectance_below_the_gap": 0.14, "electronic_polarisability_Å3_per_formula_unit": 22.0, "electronic_permittivity_tensor": [[4.82, 0, 0], [0, 4.82, 0], [0, 0, 4.8]], "born_charges_e": [{"site": "Li", "mean": 1.08, "tensor": [[1.24, 0.2, 0], [-0.2, 1.24, 0], [0, 0, 0.74]]}, {"site": "Eu", "mean": 2.57, "tensor": [[2.44, 0, 0], [0, 2.44, 0], [0, 0, 2.82]]}, {"site": "Ge", "mean": 2.84, "tensor": [[2.76, 0, 0], [0, 2.76, 0], [0, 0, 3.0]]}, {"site": "S", "mean": -1.89, "tensor": [[-1.92, -0.37, 0.03], [-0.37, -1.92, 0.03], [0.12, 0.12, -1.83]]}]}, "ground_state": {"method": "r²SCAN", "program": "dft", "energy_above_hull_meV_per_atom": 0, "magnetic_order": "antiferromagnetic", "kind_of_order_is_decided_in_this_method": false}, "notes_on_the_results": {"notes": ["Where the gap without exact exchange is narrow or closed, as it is here, HSE06's electronic permittivity can be far off.", "The remaining notes are on the crystal's structure and ground state.", "The magnetic order is undecided, since the lowest states are too close to rank with confidence."]}, "run_times": {"this_property": ["HSE06 single point (16 atoms, 36 k-points, spin-polarised): 40 s on 16 vCPUs (AMD EPYC).", "HSE06 DFPT permittivity and Born charges with their ground state (16 atoms, 36 k-points, further k-points of its own for the field's response, spin-polarised): 3.4 min on 32 vCPUs (AMD EPYC).", "Together these used 2.0 vCPU-hours."]}}